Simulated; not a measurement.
{"formula": "Ag2ZnSiSe4", "space_group": "I-4", "property": "surface energy and band edges", "of": {"face": "(1 0 3)", "terminations": ["half a plane of Se, with Si at 0.47 Å beneath it as cut", "half a plane of Se, with Ag at 0.30 Å and Se at 0.77 Å beneath it as cut"]}, "method": {"name": "r²SCAN on a slab", "program": "dft"}, "notes": ["The cut leaves half of one plane on each side, and a face that ends in a whole plane can have very different values.", "The cut breaks 4.8 Ag–Se (2.64 to 2.69 Å), 2.4 Si–Se (2.29 Å) and 2.4 Zn–Se (2.45 Å) bonds per nm², for the two new faces together.", "The slab's two sides differ, so its energy and stress are their means, and any pair of numbers is in the order of the terminations.", "The slab is bare and stoichiometric. A learned potential (PET-OMat) chose its cut.", "The remaining notes are on the crystal's structure and ground state.", "r²SCAN puts Cu's and Ag's filled d levels too high, so such a compound's gap is typically 0.6 to 1.1 eV too narrow, and can close."], "caution": "Some of these results are doubtful; see the notes after them.", "structure": {"cell": {"a": 5.981, "c": 10.79}, "sites": [["Ag", "2a", 0, 0, 0], ["Ag", "2c", 0, 0.5, 0.25], ["Zn", "2b", 0, 0, 0.5], ["Si", "2d", 0, 0.5, 0.75], ["Se", "8g", 0.2096, 0.2645, 0.6295]], "relaxed_in": "r²SCAN", "starting_structure": "a calculated one, made by putting other elements into a structure from the Materials Project or the Crystallography Open Database and relaxing it with the learned potential PET-OMat", "slab": {"atoms": 96, "thickness_A": 18.5, "surface_cell": {"a": 10.89, "b": 11.96, "gamma": 74.1}}}, "values": {"mean_surface_energy_J_per_m2": null, "ionisation_energy_eV": null, "electron_affinity_eV": null}, "ground_state": {"method": "r²SCAN", "program": "dft", "energy_above_hull_meV_per_atom": 6, "magnetic_order": "none"}, "notes_on_the_results": {"notes": ["As cut, the slab has an electric field inside, from a polar cut or from charge that passes between its sides, and it wasn't relaxed. Another termination of this face needn't have one. Such a field tilts a slab's levels, and makes its energy depend on its thickness. So its figures are unreliable, and none is given as a value."], "on_the_method": {"known_error": "None applies, since it gives no value."}}, "run_times": {"this_property": ["The learned potential PET-OMat, first guess at the structure, which DFT may not use (8 atoms): 14 s on 4 vCPUs (AMD EPYC).", "The learned potential PET-OMat, screening and relaxations of candidate slabs, 5 runs (at most 128 atoms): from 61 s (1 face) to 5.6 min (14 faces) on 16 vCPUs, summing to 10 min.", "r²SCAN single point, 27 runs: from 24 s (48 atoms, 4 k-points, cell with vacuum) to 8.4 min (96 atoms, 28 k-points, cell with vacuum) on 16 vCPUs (AMD EPYC), summing to 48 min.", "r²SCAN single point, 9 runs: from 11 s (8 atoms, 54 k-points) to 34 s (16 atoms, 48 k-points) on 4 vCPUs (AMD EPYC), summing to 3.0 min.", "r²SCAN relaxation in a fixed cell, 4 runs (cell with vacuum): from 41 s (32 atoms, 6 k-points, 7 steps) to 97 s (80 atoms, 4 k-points, 6 steps) on 16 vCPUs (AMD EPYC), summing to 4.9 min.", "r²SCAN single point with band energies, 2 runs (cell with vacuum): 1.9 min (48 atoms, 9 k-points, bands at 20 k-points) and 3.2 min (80 atoms, 6 k-points, bands at 14 k-points) on 16 vCPUs (AMD EPYC).", "r²SCAN single point with band energies, 2 runs (8 atoms, bands at 1 k-point): 7 s (32 k-points) and 10 s (75 k-points) on 4 vCPUs (AMD EPYC).", "HSE06 single point with band energies (8 atoms, 75 k-points, bands at 2 k-points): 37 s on 16 vCPUs (AMD EPYC).", "HSE06 single point (48 atoms, 4 k-points, cell with vacuum): 64 min on 16 vCPUs (AMD EPYC).", "Together these used 36 vCPU-hours.", "These runs were for 9 cuts of its faces together."]}}